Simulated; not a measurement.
{"formula": "Ca2BiVO6", "space_group": "Cmc2_1", "property": "point defect", "of": {"defect": "F on O's site", "site": ["O", "8b", 0.1525, 0.496, 0.7532]}, "method": {"name": "HSE06 supercell at one k-point, with the atoms held where r²SCAN left them after a search in PBEsol, and corrected for its size", "program": "VASP 6.6.1, with our DFT code for the band gap and the permittivities, and pydefect 0.10.1 for the correction", "known_error": "Twenty donors' levels were 0.13 eV from measured ones on average, but the eight deeper than 0.1 eV were 0.3 off and the worst 1.2."}, "notes": ["Only the nearest neighbours are listed, so longer bonds may be left out.", "In such a compound of Bi and V, HSE06's gap may be too wide as well as too narrow, and the levels' depths err with it."], "caution": "Some of these results are doubtful; see the notes after them.", "structure": {"cell": {"a": 8.877, "b": 11.937, "c": 5.545}, "sites": [["Ca", "8b", 0.1965, 0.1064, 0], ["Bi", "4a", 0, 0.4099, 0.0139], ["V", "4a", 0, 0.1836, 0.4523], ["O", "4a", 0, 0.0534, 0.3216], ["O", "4a", 0, 0.1825, 0.7621], ["O", "8b", 0.1525, 0.496, 0.7532], ["O", "8b", 0.1559, 0.2475, 0.3343]], "relaxed_in": "r²SCAN", "starting_structure": "a calculated one from the Materials Project"}, "values": {"host_band_gap_eV": 4.2, "stable_charges": [1, 0], "further_charges_may_be_stable": true, "transition_levels": [{"charges": "+1/0", "above_valence_band_eV": 3.04, "below_conduction_band_eV": 1.16}]}, "ground_state": {"method": "r²SCAN", "program": "our DFT code", "energy_above_hull_meV_per_atom": 0, "magnetic_order": "none"}, "notes_on_the_results": {"notes": ["Charges from +1 to −1 were calculated, in a supercell of 80 atoms whose images lie 10.5 Å apart. There, at one mean-value k-point, away from Γ, VASP relaxed twelve defect structures with PBEsol, and then, with r²SCAN, the best at each charge that the defect held. A relaxation stops, often at its first step in the second functional, once it is predicted to gain under 4 meV more in the first or 8 meV in the second, and that gain is counted. One that runs out of steps may have up to 50 meV left. The size correction (after Kumagai and Oba) uses a static permittivity of 9.9 to 15.7 by axis. Of three sites it is on the one that is lowest at a charge of +1, by 0.98 and 1.06 eV in PBEsol. Its other charges were started only there, and on another site its levels may differ. Of the four sites that O has, only three were calculated.", "VASP then ran HSE06 on two of the defect's structures and on the perfect cell, with the atoms held. Those are the states that were stable in r²SCAN or might become so, and the hybrid hasn't tested any other charge. The valence-band top is the perfect cell's highest level, moved by r²SCAN's step from its k-point to the true top, and the gap of 4.2 eV is HSE06's by our DFT code. These values leave out spin–orbit coupling, which hardly changes the ground state's gap.", "As the Fermi level rises through the gap, the defect's charge goes from +1 to 0. (+1/0) lies 3.04 eV above the valence-band top and 1.16 eV below the conduction-band bottom. No negative state was found to be stable in the gap (but no starting structure put a second electron into the first one's distortion).", "Counting from the valence-band top, the study from r²SCAN's energies, in the same gap, has (+1/0) at 2.97 eV. That study's energy at a charge of 0 isn't plain r²SCAN's, whose self-interaction tends to spread a carrier. The trapped electron's energy is taken from its orbital, as calculated in the same structure without that carrier.", "At a charge of +1, it has 2 Ca at 2.29 Å, 2 Bi at 2.47 to 2.52 Å and 3 O at 2.74 Å, where O had 2 Bi at 2.20 to 2.23 Å, 2 Ca at 2.29 to 2.32 Å and 3 O at 2.71 to 2.77 Å. At a charge of 0, with one unpaired electron and 95% of the atoms' spin on one V, it has 2 Ca at 2.29 Å, 2 Bi at 2.49 to 2.53 Å and 3 O at 2.73 Å, where O had 2 Bi at 2.20 to 2.23 Å, 2 Ca at 2.29 to 2.32 Å and 3 O at 2.71 to 2.77 Å.", "With self-interaction taken out, the study in r²SCAN traps an electron 1.23 eV from the conduction-band bottom, at a charge of 0. Methods can differ by half an eV or more on such a carrier, even on one structure.", "At a charge of −1 the extra electrons spread widely from each of the search's usual starting structures that settled in PBEsol, whose conduction band lies too low. So four distorted starting structures were relaxed again at a k-point where that band lies 0.07 eV higher. None gave a settled structure with those electrons localised in the gap. A DX centre isn't ruled out.", "The remaining notes are on the crystal's structure and ground state.", "Without spin–orbit coupling, a wide gap in r²SCAN of an oxide of Bi is typically within about 10% of the measured edge of absorption."]}, "run_times": {"this_property": ["Our DFT code, r²SCAN single point (20 atoms, 36 k-points): 10 s on 4 vCPUs (AMD EPYC 9R45).", "Our DFT code, HSE06 single point with band energies (20 atoms, 36 k-points, bands at 4 k-points): 1.8 min on 16 vCPUs (AMD EPYC).", "Our DFT code, r²SCAN single point with band energies (20 atoms, 64 k-points, bands at 4 k-points): 21 s on 4 vCPUs (Intel Xeon 6975P-C).", "Our DFT code, r²SCAN DFPT Γ-point phonons, permittivity and Born charges with their ground state (20 atoms, 36 k-points, further k-points of its own for the field's response): 6 s on one H100 GPU.", "pydefect, finite-size charge corrections, 19 runs: 2 to 4 s each on 4 vCPUs, summing to 48 s.", "Its runs, timed or not, include those on the perfect crystal, and the semilocal search for the defect's structures."]}}